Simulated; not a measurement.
{"material": "amorphous SiO₂/largely crystalline HfO₂ with an oxide layer of 75% Ta and 25% B", "family": "dipole layers between amorphous silica and largely crystalline hafnia", "design": {"dopant": "Ta", "codopant": "B", "share": 25}, "added_cations_1e14_per_cm2": {"B": 1.81, "Ta": 5.44}, "method": "Learned potentials made this structure. NEP89 quenched the two films, and PET-MAD relaxed them, and then, with every mass set to 25 u, melted the middle of the stack at 5000 K, held it at 3200 K for 4.5 ps, cooled it to 1400 K in 9 ps and then to 100 K, and relaxed it. r²SCAN at 500 eV (PAW, Γ point, dipole correction) then relaxed it for up to 12 steps, towards 0.12 eV/Å. Atoms tagged 0 stayed where the potentials put them, and those tagged 2 moved as one body. The undoped stacks' and crystalline oxides' values were calculated beforehand in the DFT code, with the same PAW files. A threshold shift is the vacuum step of a blank, which is the same stack with a layer of HfO₂, less this stack's.", "check_against_measurements": "This method missed its check: for six elements, differences between mean shifts were 0.32 V off, where 0.25 was allowed and predicting no change gives 0.44. That supports a large change's direction, and not its size. The other quantities are unchecked.", "limits": "There is no silicon channel, gate metal or fixed charge, and the layer was put at the interface by hand. The potentials have no explicit long-range electrostatics. PET-MAD's energies favour large dipoles more than r²SCAN's do, so it probably exaggerates differences between layers. The slab's free faces can set its gap. The melt's height is fixed by an assumed volume for each oxide, which the added thickness mostly repeats.", "note": "This is one small glass. Its step scatters from glass to glass by 0.6 to 1.2 V, depending on the layer, so only the mean of many is a prediction. A state's shares are as the DFT code divides it among the atoms, and another division would give other shares.", "zero_of_the_shifts": "The blank only adds HfO₂ to HfO₂, which should shift nothing, yet its vacuum step lies 0.26 ± 0.05 V from that of the stack with no layer, for an unknown cause. So the zero of these shifts is unsure by about that much, and those from the blank were mostly more negative than the measured ones. This layer's mean shift is negative from the blank and positive from the stack with no layer, so the calculation doesn't show which way it moves a threshold.", "threshold_shift_of_all_cells_V": {"mean": -0.189, "standard_error": 0.071, "cells": 127, "mean_from_the_stack_with_no_layer": 0.075}, "r2SCAN": {"vacuum_step_hafnia_less_silica_eV": -1.915, "slab_gap_eV": 3.931, "highest_filled_state_shares": {"O": 0.95, "Si": 0.0, "Hf": 0.05, "Ta": 0.0, "B": 0.0}, "lowest_empty_state_shares": {"O": 0.34, "Si": 0.01, "Hf": 0.04, "Ta": 0.6, "B": 0.02}, "threshold_shift_V": 0.139, "largest_force_left_eV_per_angstrom": 0.079, "dopants": {"B": {"effective_coordination_number": 2.97, "oxygen_bond_angstrom": 1.363, "share_of_its_oxygens_on_Si": 0.0, "share_of_its_oxygens_on_Hf": 0.67}, "Ta": {"effective_coordination_number": 4.98, "oxygen_bond_angstrom": 1.926, "share_of_its_oxygens_on_Si": 0.43, "share_of_its_oxygens_on_Hf": 0.46}}, "Si_O_Si_bridges": 41, "oxygens_on_one_Si": 15, "O_O_bonds": 0}, "structure_from_the_learned_potentials": {"cell_angstrom": [10.5, 10.5, 30.0], "elements": "O O Si O Si Si Si O O O O Si O O O O O O O Si O Si O Si O Si Si O O Si O Si O O O O O Si O O Si O Si Si O O Si O O O O Si Si O O O Si O Si O O O O O O O O Si O Si Si O O O O O Hf O O Hf Hf Hf O O Hf O O O O O Hf O O Hf Hf Hf Hf O O O O O Hf O Hf O O O Hf O O O O O O O Hf Hf Hf Hf Hf O Hf Hf O O O O O O Hf O O Hf O O O Hf O O Hf O O O O O Ta Ta B O O Ta O O O Ta O O B O Ta O O O O O O O O Ta", "tags": "10101110010010010110101010010010010000111011101000000100111001110110001011212111111121122221121212111121122121122222111111212111111121111221111111111111111111111111111111", "positions_angstrom": [[5.648, 2.021, 14.439], [4.858, 1.587, 7.647], [4.925, 6.737, 9.494], [4.294, 5.002, 6.726], [0.53, 4.782, 11.586], [4.125, 1.351, 14.122], [4.59, 6.733, 16.184], [9.667, 4.363, 6.13], [8.791, 8.791, 8.273], [1.894, 5.579, 11.356], [9.619, 6.216, 7.793], [8.195, 3.984, 6.751], [4.208, 5.589, 10.346], [8.882, 0.385, 5.179], [7.023, 5.058, 6.395], [10.343, 4.137, 10.235], [2.601, 3.229, 5.914], [3.272, 2.583, 14.736], [8.189, 2.683, 10.745], [2.325, 1.642, 6.015], [3.926, 1.342, 12.521], [7.65, 1.052, 6.024], [3.422, 1.359, 10.011], [9.894, 7.629, 8.53], [8.009, 7.566, 12.03], [5.708, 5.776, 6.982], [1.197, 8.036, 6.254], [9.942, 5.815, 12.215], [0.794, 8.129, 7.851], [0.125, 5.529, 6.699], [5.626, 7.794, 10.485], [8.999, 10.402, 8.279], [2.305, 1.253, 7.618], [3.763, 7.3, 12.272], [0.942, 1.291, 5.272], [7.701, 0.554, 7.576], [5.988, 5.991, 8.57], [3.509, 1.893, 8.525], [7.614, 0.277, 11.936], [5.874, 8.936, 12.831], [3.441, 5.796, 11.744], [0.524, 9.231, 5.401], [4.81, 8.434, 11.742], [3.171, 0.511, 11.354], [0.826, 3.658, 12.696], [8.339, 3.732, 8.347], [0.583, 10.399, 12.904], [3.242, 3.494, 8.534], [4.696, 9.592, 7.091], [5.389, 7.23, 6.321], [7.774, 2.646, 5.972], [4.857, 0.524, 6.389], [4.173, 8.086, 6.998], [8.078, 5.376, 10.448], [3.883, 7.493, 8.492], [3.593, 0.827, 5.406], [8.726, 3.974, 9.907], [3.926, 9.618, 11.143], [8.936, 6.556, 11.188], [1.544, 5.079, 7.359], [6.196, 0.616, 5.491], [9.974, 1.323, 12.186], [1.595, 7.3, 15.51], [9.87, 7.36, 10.121], [0.556, 6.672, 5.633], [9.169, 0.432, 9.791], [4.021, 4.771, 12.833], [10.387, 0.167, 5.759], [2.803, 8.039, 6.138], [2.924, 4.26, 7.129], [8.729, 1.199, 11.157], [10.269, 0.291, 7.369], [7.258, 2.45, 20.23], [8.417, 1.086, 22.041], [6.039, 4.501, 22.998], [9.574, 1.133, 17.771], [1.764, 6.248, 23.974], [5.002, 6.229, 21.508], [7.822, 10.165, 17.732], [8.089, 4.507, 19.763], [5.389, 6.411, 19.377], [8.326, 8.158, 19.616], [6.439, 8.137, 18.689], [8.477, 8.049, 21.96], [9.449, 0.999, 23.752], [0.156, 1.066, 20.676], [4.974, 2.668, 21.399], [6.038, 1.001, 23.005], [8.235, 2.749, 24.099], [3.094, 7.999, 23.936], [6.927, 6.254, 22.379], [9.707, 9.468, 12.934], [8.284, 0.936, 15.79], [1.764, 9.745, 23.978], [4.063, 7.976, 22.114], [6.928, 2.75, 22.38], [5.366, 2.486, 19.058], [8.233, 6.243, 24.095], [5.323, 9.513, 16.836], [9.447, 3.137, 19.222], [1.474, 1.674, 17.503], [3.996, 7.938, 20.024], [9.451, 4.499, 23.74], [7.635, 8.982, 14.904], [8.871, 1.08, 19.947], [3.09, 0.997, 23.925], [0.013, 2.741, 23.036], [1.609, 9.21, 13.59], [6.928, 9.751, 22.383], [8.326, 4.455, 21.899], [2.574, 6.216, 22.135], [8.233, 9.745, 24.105], [0.012, 6.247, 23.039], [0.012, 9.745, 23.048], [6.037, 8.001, 23.006], [0.724, 4.494, 24.812], [3.901, 4.458, 22.053], [4.07, 1.014, 22.185], [4.094, 9.367, 18.544], [7.842, 5.524, 16.318], [4.572, 4.028, 14.513], [0.005, 9.298, 16.358], [9.45, 7.999, 23.748], [1.074, 6.18, 19.938], [3.092, 4.501, 23.924], [9.644, 5.874, 19.753], [4.745, 0.587, 19.282], [2.53, 9.833, 22.103], [2.197, 9.927, 19.356], [9.632, 6.066, 15.688], [0.901, 9.732, 20.851], [4.967, 9.758, 21.687], [0.724, 0.999, 24.821], [0.124, 3.067, 17.486], [0.994, 7.149, 18.205], [2.932, 4.949, 20.056], [3.578, 3.194, 18.57], [1.763, 2.746, 23.972], [0.723, 7.994, 24.82], [7.583, 9.883, 20.417], [0.925, 10.364, 17.821], [6.254, 2.367, 17.236], [1.418, 4.342, 18.449], [2.648, 2.729, 22.147], [6.565, 4.394, 15.111], [4.058, 5.258, 15.907], [2.65, 8.918, 15.088], [10.374, 2.597, 13.918], [2.681, 4.089, 18.976], [8.551, 3.615, 16.632], [1.608, 0.252, 11.649], [7.808, 9.177, 12.987], [9.949, 9.512, 19.3], [0.377, 3.357, 15.519], [2.616, 9.506, 16.951], [6.963, 8.738, 16.696], [5.752, 4.446, 19.741], [7.238, 6.517, 20.406], [8.571, 0.548, 17.042], [0.697, 0.918, 14.22], [7.248, 2.566, 15.592], [7.227, 5.417, 18.141], [0.789, 7.791, 20.952], [4.104, 7.734, 15.013], [8.59, 7.634, 17.445], [4.24, 7.073, 17.72], [8.522, 2.809, 14.038], [3.806, 10.42, 14.711], [6.253, 6.911, 16.071], [0.094, 7.426, 16.59]]}, "structure_after_r2SCAN": {"cell_angstrom": [10.5, 10.5, 30.0], "elements": "O O Si O Si Si Si O O O O Si O O O O O O O Si O Si O Si O Si Si O O Si O Si O O O O O Si O O Si O Si Si O O Si O O O O Si Si O O O Si O Si O O O O O O O O Si O Si Si O O O O O Hf O O Hf Hf Hf O O Hf O O O O O Hf O O Hf Hf Hf Hf O O O O O Hf O Hf O O O Hf O O O O O O O Hf Hf Hf Hf Hf O Hf Hf O O O O O O Hf O O Hf O O O Hf O O Hf O O O O O Ta Ta B O O Ta O O O Ta O O B O Ta O O O O O O O O Ta", "tags": "10101110010010010110101010010010010000111011101000000100111001110110001011212111111121122221121212111121122121122222111111212111111121111221111111111111111111111111111111", "positions_angstrom": [[5.586, 1.991, 14.452], [4.858, 1.587, 7.647], [4.921, 6.732, 9.49], [4.294, 5.002, 6.726], [0.501, 4.779, 11.608], [4.071, 1.32, 14.131], [4.457, 6.656, 16.226], [9.667, 4.363, 6.13], [8.791, 8.791, 8.273], [1.878, 5.553, 11.377], [9.619, 6.216, 7.793], [8.195, 3.984, 6.751], [4.2, 5.59, 10.352], [8.882, 0.385, 5.179], [7.023, 5.058, 6.395], [10.324, 4.141, 10.251], [2.601, 3.229, 5.914], [3.203, 2.549, 14.726], [8.185, 2.672, 10.753], [2.325, 1.642, 6.015], [3.885, 1.306, 12.534], [7.65, 1.052, 6.024], [3.407, 1.363, 10.014], [9.894, 7.629, 8.53], [7.981, 7.56, 12.042], [5.708, 5.776, 6.982], [1.197, 8.036, 6.254], [9.924, 5.829, 12.226], [0.794, 8.129, 7.851], [0.125, 5.529, 6.699], [5.617, 7.795, 10.48], [8.999, 10.402, 8.279], [2.305, 1.253, 7.618], [3.734, 7.307, 12.257], [0.942, 1.291, 5.272], [7.701, 0.554, 7.576], [5.988, 5.991, 8.57], [3.509, 1.893, 8.525], [7.594, 0.263, 11.949], [5.834, 8.93, 12.831], [3.423, 5.797, 11.744], [0.524, 9.231, 5.401], [4.785, 8.435, 11.723], [3.139, 0.5, 11.344], [0.754, 3.656, 12.733], [8.339, 3.732, 8.347], [0.538, 10.399, 12.907], [3.242, 3.494, 8.534], [4.696, 9.592, 7.091], [5.389, 7.23, 6.321], [7.774, 2.646, 5.972], [4.857, 0.524, 6.389], [4.173, 8.086, 6.998], [8.062, 5.37, 10.462], [3.883, 7.493, 8.492], [3.593, 0.827, 5.406], [8.711, 3.97, 9.912], [3.894, 9.611, 11.121], [8.919, 6.559, 11.189], [1.544, 5.079, 7.359], [6.196, 0.616, 5.491], [9.951, 1.301, 12.201], [1.437, 7.346, 15.519], [9.854, 7.361, 10.124], [0.556, 6.672, 5.633], [9.164, 0.421, 9.798], [3.996, 4.786, 12.853], [10.387, 0.167, 5.759], [2.803, 8.039, 6.138], [2.924, 4.26, 7.129], [8.707, 1.181, 11.161], [10.269, 0.291, 7.369], [7.08, 2.392, 20.279], [8.228, 1.03, 22.094], [5.858, 4.44, 23.044], [9.414, 1.09, 17.833], [1.583, 6.186, 24.021], [4.827, 6.168, 21.554], [7.654, 10.117, 17.776], [7.94, 4.441, 19.811], [5.226, 6.358, 19.425], [8.156, 8.095, 19.666], [6.284, 8.073, 18.733], [8.297, 7.98, 22.012], [9.268, 0.938, 23.799], [-0.024, 0.995, 20.766], [4.794, 2.61, 21.446], [5.856, 0.94, 23.051], [8.054, 2.687, 24.146], [2.912, 7.938, 23.982], [6.746, 6.192, 22.426], [9.669, 9.447, 12.977], [8.146, 0.893, 15.843], [1.583, 9.684, 24.024], [3.885, 7.916, 22.163], [6.746, 2.689, 22.426], [5.214, 2.435, 19.066], [8.052, 6.182, 24.141], [5.162, 9.416, 16.871], [9.295, 3.07, 19.283], [1.316, 1.625, 17.571], [3.822, 7.881, 20.065], [9.27, 4.438, 23.786], [7.521, 8.93, 14.94], [8.714, 1.024, 19.994], [2.908, 0.936, 23.972], [-0.169, 2.68, 23.083], [1.586, 9.207, 13.583], [6.746, 9.69, 22.429], [8.145, 4.396, 21.951], [2.403, 6.167, 22.196], [8.052, 9.684, 24.152], [-0.17, 6.185, 23.085], [-0.17, 9.684, 23.094], [5.856, 7.94, 23.053], [0.543, 4.433, 24.859], [3.724, 4.396, 22.1], [3.898, 0.954, 22.241], [3.927, 9.309, 18.578], [7.718, 5.503, 16.372], [4.506, 3.998, 14.519], [-0.23, 9.286, 16.426], [9.268, 7.938, 23.795], [0.918, 6.133, 19.949], [2.91, 4.44, 23.971], [9.493, 5.809, 19.81], [4.586, 0.527, 19.286], [2.356, 9.763, 22.156], [2.029, 9.858, 19.396], [9.493, 6.046, 15.698], [0.732, 9.657, 20.891], [4.792, 9.702, 21.728], [0.543, 0.938, 24.868], [-0.02, 3.018, 17.532], [0.813, 7.121, 18.228], [2.758, 4.872, 20.13], [3.408, 3.13, 18.626], [1.582, 2.685, 24.019], [0.542, 7.932, 24.866], [7.412, 9.815, 20.474], [0.762, 10.314, 17.853], [6.139, 2.357, 17.266], [1.259, 4.296, 18.497], [2.464, 2.67, 22.206], [6.493, 4.367, 15.12], [3.969, 5.164, 15.956], [2.598, 8.902, 15.091], [10.324, 2.573, 13.951], [2.514, 4.026, 19.04], [8.452, 3.591, 16.667], [1.577, 0.245, 11.655], [7.767, 9.161, 13.011], [9.775, 9.473, 19.355], [0.291, 3.311, 15.57], [2.461, 9.487, 16.956], [6.824, 8.688, 16.725], [5.58, 4.39, 19.75], [7.073, 6.454, 20.46], [8.424, 0.494, 17.097], [0.651, 0.89, 14.251], [7.166, 2.541, 15.612], [7.123, 5.351, 18.194], [0.6, 7.72, 20.998], [3.972, 7.63, 15.03], [8.427, 7.571, 17.492], [4.08, 6.997, 17.756], [8.466, 2.746, 14.08], [3.784, 10.392, 14.751], [6.112, 6.853, 16.125], [-0.059, 7.412, 16.593]]}, "run_times": ["melt and quench of 2 cells with the learned potential PET-MAD, 64 runs (170 atoms): 2,229 to 7,857 s each on 4 vCPUs (AMD EPYC, Intel Xeon).", "r²SCAN relaxation, 128 runs (170 atoms): 117 to 1,176 s each on 16 vCPUs (AMD EPYC, Intel Xeon).", "HSE06 single point, 4 runs (170 atoms): 427 to 1,407 s each on 16 vCPUs (AMD EPYC, Intel Xeon)."]}